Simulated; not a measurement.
{"material": "amorphous SiO₂/largely crystalline HfO₂ with an oxide layer of 75% U and 25% Al", "family": "dipole layers between amorphous silica and largely crystalline hafnia", "design": {"dopant": "U", "codopant": "Al", "share": 25}, "added_cations_1e14_per_cm2": {"Al": 1.81, "U": 5.44}, "method": "Learned potentials made this structure. NEP89 quenched the two films, and PET-MAD relaxed them, and then, with every mass set to 25 u, melted the middle of the stack at 5000 K, held it at 3200 K for 4.5 ps, cooled it to 1400 K in 9 ps and then to 100 K, and relaxed it. r²SCAN at 500 eV (PAW, Γ point, dipole correction) then relaxed it for up to 12 steps, towards 0.12 eV/Å. Atoms tagged 0 stayed where the potentials put them, and those tagged 2 moved as one body. The undoped stacks' and crystalline oxides' values were calculated beforehand in the DFT code, with the same PAW files. A threshold shift is the vacuum step of a blank, which is the same stack with a layer of HfO₂, less this stack's.", "check_against_measurements": "This method missed its check: for six elements, differences between mean shifts were 0.32 V off, where 0.25 was allowed and predicting no change gives 0.44. That supports a large change's direction, and not its size. The other quantities are unchecked. Measured with Al alone, in other stacks: +40 mV for each 10¹⁴/cm² (Suarez-Segovia et al., IEEE Electron Device Letters), and +0.12 V for 0.56 nm of its oxide (Zheng et al., IEEE Transactions on Electron Devices, 2022). No measured shift was compared for U.", "limits": "There is no silicon channel, gate metal or fixed charge, and the layer was put at the interface by hand. The potentials have no explicit long-range electrostatics. PET-MAD's energies favour large dipoles more than r²SCAN's do, so it probably exaggerates differences between layers. The slab's free faces can set its gap. The melt's height is fixed by an assumed volume for each oxide, which the added thickness mostly repeats.", "note": "This is one small glass. Its step scatters from glass to glass by 0.6 to 1.2 V, depending on the layer, so only the mean of many is a prediction. A state's shares are as the DFT code divides it among the atoms, and another division would give other shares.", "zero_of_the_shifts": "The blank only adds HfO₂ to HfO₂, which should shift nothing, yet its vacuum step lies 0.26 ± 0.05 V from that of the stack with no layer, for an unknown cause. So the zero of these shifts is unsure by about that much, and those from the blank were mostly more negative than the measured ones. This layer's mean shift is negative from the blank and positive from the stack with no layer, so the calculation doesn't show which way it moves a threshold.", "threshold_shift_of_all_cells_V": {"mean": -0.113, "standard_error": 0.063, "cells": 118, "mean_from_the_stack_with_no_layer": 0.161}, "r2SCAN": {"vacuum_step_hafnia_less_silica_eV": -0.891, "slab_gap_eV": 1.485, "highest_filled_state_shares": {"Si": 0.07, "O": 0.93, "Hf": 0.0, "U": 0.0, "Al": 0.0}, "lowest_empty_state_shares": {"Si": 0.0, "O": 0.08, "Hf": 0.0, "U": 0.92, "Al": 0.0}, "threshold_shift_V": -1.084, "largest_force_left_eV_per_angstrom": 0.054, "dopants": {"Al": {"effective_coordination_number": 4.11, "oxygen_bond_angstrom": 1.794, "share_of_its_oxygens_on_Si": 0.11, "share_of_its_oxygens_on_Hf": 0.67}, "U": {"effective_coordination_number": 4.76, "oxygen_bond_angstrom": 2.027, "share_of_its_oxygens_on_Si": 0.25, "share_of_its_oxygens_on_Hf": 0.43}}, "Si_O_Si_bridges": 42, "oxygens_on_one_Si": 11, "O_O_bonds": 0}, "structure_from_the_learned_potentials": {"cell_angstrom": [10.5, 10.5, 30.0], "elements": "Si Si O O O Si O Si Si O O Si O O Si O O O O O O Si O O Si Si Si Si O O O Si O O O O Si O Si O O O O O Si O O O Si O O Si O Si O O Si O O O Si O Si O O O O O Si O Si O O O O Hf O Hf O Hf O O Hf O Hf Hf O O Hf O O O Hf O Hf O Hf O O O Hf O Hf O Hf Hf O Hf O O O O O O O O O O O O Hf O O O O Hf Hf O O Hf O O O Hf Hf Hf O Hf O O Hf O O O O O O O O O O U O O O U O O O O O O O O Al U U O O Al U U O", "tags": "01101100010001111011011010111101100111011111110010010011101000001100010021211111222212222112121221111122111221211121212122121212122221222111221111111111111111111111111111111", "positions_angstrom": [[5.265, 9.789, 6.179], [8.059, 5.229, 8.879], [5.48, 0.138, 14.32], [4.364, 3.748, 6.584], [8.706, 5.112, 10.333], [1.609, 5.712, 12.395], [2.082, 4.79, 7.234], [4.171, 7.804, 8.192], [0.012, 1.104, 6.906], [3.323, 10.304, 12.329], [4.382, 6.175, 7.911], [0.307, 8.926, 5.914], [2.952, 1.602, 7.389], [5.272, 9.319, 16.625], [9.088, 8.878, 11.246], [4.888, 3.948, 12.928], [0.945, 6.579, 13.569], [5.263, 8.869, 7.556], [9.941, 2.716, 10.913], [8.066, 2.381, 8.991], [6.665, 4.502, 8.704], [4.059, 6.97, 11.043], [1.773, 2.94, 9.131], [0.81, 10.486, 6.017], [9.906, 1.293, 11.75], [8.231, 9.89, 6.151], [0.341, 8.05, 13.907], [6.601, 7.371, 12.463], [3.139, 2.389, 11.733], [0.975, 0.864, 11.837], [0.596, 0.721, 8.404], [5.616, 4.549, 11.605], [5.449, 3.778, 17.515], [3.448, 6.298, 5.543], [4.139, 8.991, 5.253], [7.608, 8.248, 11.565], [2.539, 0.891, 11.471], [6.24, 3.288, 10.851], [2.056, 1.378, 8.722], [2.595, 6.749, 11.649], [9.395, 8.226, 9.755], [7.527, 3.023, 14.753], [6.672, 5.691, 12.201], [10.296, 1.985, 19.759], [10.098, 4.21, 10.385], [9.01, 5.17, 13.505], [1.498, 8.148, 5.123], [10.365, 4.466, 8.71], [4.936, 5.114, 16.814], [6.758, 9.815, 5.492], [2.825, 8.132, 7.334], [6.647, 2.915, 9.285], [8.307, 6.558, 8.003], [2.994, 7.885, 5.726], [3.997, 7.948, 9.765], [2.779, 0.576, 9.892], [3.435, 3.235, 13.068], [8.932, 0.849, 6.542], [9.152, 10.49, 11.083], [9.318, 9.075, 5.225], [3.603, 5.219, 6.804], [0.397, 2.699, 6.795], [4.455, 2.186, 7.19], [5.073, 0.924, 6.353], [2.373, 4.506, 13.208], [0.65, 5.05, 11.272], [5.297, 2.321, 8.589], [10.45, 8.149, 7.332], [1.056, 3.74, 7.904], [4.614, 5.467, 10.715], [9.045, 8.014, 8.162], [8.076, 9.159, 7.584], [1.983, 5.66, 24.817], [0.122, 8.882, 19.842], [8.978, 5.66, 24.814], [0.408, 0.295, 20.611], [3.149, 2.372, 14.403], [3.523, 5.774, 20.741], [5.78, 5.255, 15.385], [7.045, 0.52, 20.744], [8.972, 2.851, 24.873], [1.977, 0.41, 24.823], [0.229, 1.702, 24.451], [0.233, 0.448, 22.868], [0.835, 9.506, 16.556], [8.985, 9.539, 23.354], [8.983, 0.411, 24.825], [0.229, 3.174, 23.065], [3.73, 6.95, 24.45], [8.913, 10.2, 21.124], [8.989, 4.424, 21.221], [5.48, 8.1, 24.877], [8.95, 3.272, 18.976], [5.476, 0.41, 24.81], [2.21, 8.535, 19.353], [7.238, 0.443, 22.867], [1.981, 4.288, 23.346], [10.441, 0.749, 15.772], [7.389, 0.738, 16.395], [3.911, 1.82, 18.999], [5.538, 3.29, 19.451], [5.469, 4.762, 21.107], [8.976, 4.285, 23.348], [7.216, 5.696, 22.867], [0.106, 5.756, 20.704], [5.453, 8.251, 18.487], [2.171, 9.684, 21.199], [5.473, 4.29, 23.35], [1.983, 2.852, 24.874], [2.082, 1.682, 20.875], [1.98, 8.102, 24.875], [1.862, 4.469, 21.26], [1.964, 2.525, 17.536], [5.401, 1.868, 21.014], [7.235, 8.42, 23.065], [9.016, 6.994, 20.821], [5.476, 5.658, 24.828], [9.558, 9.539, 17.552], [3.718, 0.441, 22.862], [3.894, 9.797, 18.929], [5.481, 9.531, 23.346], [5.473, 2.85, 24.874], [1.756, 6.862, 20.494], [3.731, 8.416, 23.057], [9.767, 6.857, 18.279], [3.725, 1.701, 24.443], [3.854, 0.551, 20.713], [3.727, 3.164, 23.049], [3.42, 4.759, 16.23], [7.23, 6.949, 24.451], [0.233, 8.42, 23.055], [0.235, 5.697, 22.862], [7.223, 3.17, 23.055], [1.85, 3.14, 19.532], [0.233, 6.954, 24.445], [1.982, 9.538, 23.348], [3.735, 5.693, 22.866], [7.365, 5.756, 20.767], [0.252, 4.444, 19.172], [6.764, 7.337, 19.759], [7.226, 1.704, 24.446], [8.985, 8.1, 24.877], [7.025, 9.786, 19.153], [1.377, 9.219, 14.41], [4.036, 7.442, 19.799], [1.472, 0.029, 18.622], [4.992, 6.534, 17.53], [9.129, 2.877, 17.094], [3.562, 4.346, 19.38], [3.961, 8.269, 14.505], [8.323, 9.839, 14.515], [7.516, 5.22, 14.507], [9.249, 1.555, 13.179], [10.045, 8.442, 12.519], [5.45, 9.801, 21.274], [6.901, 9.432, 15.607], [7.361, 2.069, 19.475], [8.504, 5.636, 16.178], [7.368, 8.077, 17.322], [0.812, 5.319, 16.399], [6.935, 7.461, 14.033], [7.31, 4.557, 19.201], [5.084, 7.711, 12.046], [0.282, 3.174, 14.787], [9.996, 6.449, 16.583], [8.926, 1.794, 15.297], [3.588, 10.055, 14.418], [1.766, 8.05, 17.491], [2.686, 0.102, 16.316], [2.89, 0.867, 17.889], [1.799, 3.762, 15.705], [8.714, 8.445, 18.989], [10.163, 7.835, 15.416]]}, "structure_after_r2SCAN": {"cell_angstrom": [10.5, 10.5, 30.0], "elements": "Si Si O O O Si O Si Si O O Si O O Si O O O O O O Si O O Si Si Si Si O O O Si O O O O Si O Si O O O O O Si O O O Si O O Si O Si O O Si O O O Si O Si O O O O O Si O Si O O O O Hf O Hf O Hf O O Hf O Hf Hf O O Hf O O O Hf O Hf O Hf O O O Hf O Hf O Hf Hf O Hf O O O O O O O O O O O O Hf O O O O Hf Hf O O Hf O O O Hf Hf Hf O Hf O O Hf O O O O O O O O O O U O O O U O O O O O O O O Al U U O O Al U U O", "tags": "01101100010001111011011010111101100111011111110010010011101000001100010021211111222212222112121221111122111221211121212122121212122221222111221111111111111111111111111111111", "positions_angstrom": [[5.265, 9.789, 6.179], [8.055, 5.231, 8.867], [5.421, -0.588, 14.062], [4.364, 3.748, 6.584], [8.68, 5.101, 10.327], [1.541, 5.731, 12.331], [2.082, 4.79, 7.234], [4.171, 7.804, 8.192], [0.012, 1.104, 6.906], [3.124, 10.23, 12.539], [4.382, 6.175, 7.911], [0.307, 8.926, 5.914], [2.952, 1.602, 7.389], [4.987, 9.048, 16.355], [8.997, 8.875, 11.203], [4.879, 3.99, 12.891], [0.77, 6.462, 13.527], [5.263, 8.869, 7.556], [9.93, 2.708, 10.853], [8.052, 2.375, 9.003], [6.665, 4.502, 8.704], [3.957, 7.002, 11.042], [1.785, 2.944, 9.121], [0.81, 10.486, 6.017], [9.847, 1.294, 11.683], [8.231, 9.89, 6.151], [0.121, 7.911, 13.866], [6.529, 7.399, 12.393], [3.146, 2.302, 11.845], [0.898, 0.872, 11.862], [0.596, 0.721, 8.404], [5.536, 4.586, 11.529], [5.121, 3.649, 17.303], [3.448, 6.298, 5.543], [4.139, 8.991, 5.253], [7.481, 8.307, 11.476], [2.479, 0.831, 11.572], [6.18, 3.315, 10.824], [2.056, 1.378, 8.722], [2.472, 6.845, 11.616], [9.368, 8.202, 9.749], [7.306, 2.933, 14.601], [6.61, 5.738, 12.065], [9.963, 1.909, 19.555], [10.068, 4.205, 10.355], [8.826, 5.059, 13.476], [1.498, 8.148, 5.123], [10.365, 4.466, 8.71], [4.698, 5.055, 16.682], [6.758, 9.815, 5.492], [2.825, 8.132, 7.334], [6.637, 2.919, 9.281], [8.307, 6.558, 8.003], [2.994, 7.885, 5.726], [3.976, 7.97, 9.757], [2.725, 0.593, 9.96], [3.424, 3.282, 13.078], [8.932, 0.849, 6.542], [9.105, 10.478, 11.036], [9.318, 9.075, 5.225], [3.603, 5.219, 6.804], [0.397, 2.699, 6.795], [4.455, 2.186, 7.19], [5.073, 0.924, 6.353], [2.355, 4.546, 13.094], [0.627, 5.056, 11.202], [5.297, 2.321, 8.589], [10.45, 8.149, 7.332], [1.056, 3.74, 7.904], [4.469, 5.483, 10.701], [9.045, 8.014, 8.162], [8.076, 9.159, 7.584], [1.641, 5.594, 24.607], [-0.17, 8.881, 19.62], [8.637, 5.594, 24.604], [0.085, 0.263, 20.447], [3.119, 2.615, 14.502], [3.184, 5.696, 20.537], [5.551, 5.242, 15.268], [6.703, 0.463, 20.543], [8.63, 2.785, 24.663], [1.636, 0.344, 24.613], [-0.112, 1.636, 24.241], [-0.108, 0.382, 22.658], [0.541, 9.505, 16.438], [8.643, 9.473, 23.144], [8.642, 0.345, 24.615], [-0.113, 3.108, 22.855], [3.389, 6.884, 24.24], [8.577, 10.125, 20.895], [8.649, 4.363, 20.991], [5.138, 8.034, 24.667], [8.611, 3.23, 18.818], [5.134, 0.344, 24.6], [1.919, 8.471, 19.149], [6.897, 0.377, 22.657], [1.64, 4.222, 23.136], [10.324, 0.798, 15.682], [7.076, 0.63, 16.18], [3.671, 1.72, 18.784], [5.202, 3.214, 19.258], [5.133, 4.708, 20.896], [8.634, 4.219, 23.138], [6.875, 5.63, 22.657], [-0.225, 5.708, 20.494], [5.14, 8.201, 18.337], [1.851, 9.634, 20.97], [5.132, 4.224, 23.14], [1.641, 2.786, 24.664], [1.758, 1.623, 20.639], [1.639, 8.036, 24.665], [1.519, 4.415, 21.044], [1.729, 2.493, 17.34], [5.074, 1.819, 20.845], [6.893, 8.354, 22.855], [8.694, 6.958, 20.677], [5.134, 5.592, 24.618], [9.166, 9.454, 17.31], [3.377, 0.375, 22.652], [3.589, 9.724, 18.711], [5.14, 9.465, 23.136], [5.131, 2.784, 24.664], [1.42, 6.805, 20.265], [3.39, 8.35, 22.847], [9.464, 6.77, 18.202], [3.384, 1.635, 24.233], [3.537, 0.492, 20.507], [3.386, 3.098, 22.839], [3.145, 4.925, 16.138], [6.888, 6.883, 24.241], [-0.108, 8.354, 22.845], [-0.107, 5.631, 22.652], [6.881, 3.104, 22.845], [1.494, 3.09, 19.314], [-0.108, 6.888, 24.235], [1.64, 9.472, 23.138], [3.393, 5.627, 22.656], [7.017, 5.696, 20.57], [-0.087, 4.374, 18.976], [6.454, 7.338, 19.654], [6.884, 1.638, 24.236], [8.644, 8.034, 24.667], [6.691, 9.75, 18.926], [1.199, 9.017, 14.402], [3.704, 7.381, 19.616], [1.188, -0.028, 18.311], [4.822, 6.403, 17.499], [8.858, 2.806, 16.935], [3.23, 4.266, 19.184], [3.543, 7.57, 14.371], [8.324, 9.912, 14.432], [7.288, 5.096, 14.395], [9.107, 1.615, 13.059], [9.894, 8.357, 12.472], [5.116, 9.733, 21.048], [6.908, 9.272, 15.518], [7.04, 2.015, 19.297], [8.242, 5.542, 16.071], [7.094, 7.912, 17.216], [0.531, 5.25, 16.338], [6.918, 7.424, 13.954], [6.973, 4.515, 18.99], [4.979, 7.716, 12.07], [0.12, 3.182, 14.648], [9.718, 6.369, 16.504], [8.743, 1.728, 15.149], [3.519, 9.379, 14.499], [1.466, 7.987, 17.288], [2.56, 0.028, 16.055], [2.642, 0.833, 17.635], [1.62, 3.82, 15.551], [8.411, 8.396, 18.886], [9.83, 7.719, 15.302]]}, "run_times": ["melt and quench of 2 cells with the learned potential PET-MAD, 64 runs (173 atoms): 2,999 to 6,741 s each on 4 vCPUs (AMD EPYC, Intel Xeon).", "r²SCAN relaxation, 126 runs (173 atoms): 633 to 6,068 s each on 16 vCPUs (AMD EPYC, Intel Xeon).", "HSE06 single point, 4 runs (173 atoms): 687 to 966 s each on 16 vCPUs (AMD EPYC, Intel Xeon)."]}